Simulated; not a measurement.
{"film": "hydrogenated amorphous silicon carbonitride (SiCN:H) with 39% H", "guest": "Ca", "charge": "0", "method": "Plane-wave PAW DFT in our DFT code, at Γ, in fixed periodic cells with one added atom of the guest. Many starts were proposed by a learned potential, and r²SCAN found every structure here, with a cutoff of 330 eV, coarse grids and a held total spin. Energies are single points at those structures, with a free spin and the program's search for lower electronic states, in r²SCAN, r²SCAN+rVV10 and PBEsol at 570 eV, and in HSE06 and DD-PBE0 at 510 eV. (The cutoffs are smooth, and the program's warnings quote their upper ends, 10% higher.) Another method may prefer another site, spin or path than r²SCAN's. DD-PBE0 is PBE0 with 1/ε∞ of exact exchange, here 0.3. A full shell with a wide gap was tested for a magnetic state only in r²SCAN. There is no spin–orbit coupling, and no thermal or zero-point term. A cell's highest filled and lowest empty Kohn–Sham levels are given where they lie at the guest, shifted for its images, which can put them outside the gap.", "cells": "The film is modelled by 5 periodic cells, with no surface, which were chosen from 12 for a low energy and a wide gap. Each was built from chosen groups, with no dangling bond, by Wooten, Winer and Weaire's bond switching on our own rough springs, at a chosen 1.9 g/cm³, so its chemistry is assumed, and a deposited film has more defects. The learned potential PET-MAD-S 1.6 then relaxed each, with or without a brief anneal, and kept whichever of 50 or more local disturbances lowered it, and r²SCAN+rVV10 relaxed it to zero stress. This record uses 4 of them.", "check_against_measurements": "This film and charge haven't been checked. In the method's main check, which it missed, singly charged ions' barriers in SiO₂ and As₂Se₃ were about a quarter too low. Six looser comparisons were from 56% too low to 31% too high, and four disputed or doubtful measurements were missed by factors of 2 to 9.", "known_errors": "Cells' barriers scatter by a median 21% of their mean. A missed chain leaves a barrier too high, and a missed site too low. Searched twice as hard from another seed, 11 barriers under 2.8 eV moved by a mean of 7% (37% at worst). Higher ones are usually too high: 11 moved by a mean of 12% (39% at worst), mostly downwards. The RPA, at r²SCAN's structures, differed from 113 full shells' barriers by a mean of 4%, and VASP's r²SCAN from 14 barriers by 1%. In cells four times as large, 9 barriers at charge +1 moved by a mean of 1.4%, and 3 other saddles weren't found again. Real films have rarer and deeper traps, and other defects, than a few small cells do.", "film_alone": {"atoms_in_a_cell": {"Si": 36, "N": 22, "C": 28, "H": 54}, "density_g_per_cm3": 1.89, "r²SCAN_permittivity_at_Γ_as_a_median_of_three_cells": {"static": 4.92, "optical": 3.31}, "gap_at_Γ_eV": {"r²SCAN": 4.04, "r²SCAN+rVV10": 3.95, "PBEsol": 3.52, "HSE06": 4.76, "DD-PBE0": 5.89}}, "definitions": "A cell's barrier is the highest top on the lowest chain of hops found that takes the guest from its lowest site to a site at least 10 Å away, and counts from the lowest site. The search, in r²SCAN, pulled the guest from the low sites in many directions, ran elastic bands between some of them, converged the saddles that mattered, and relaxed to both sides of each. The other methods were run only at the first site and r²SCAN's one or two highest tops, so they can miss their own highest. It's that atom's own barrier, with no field and no other defect. The charge is the whole cell's, and the barrier has no correction for its images. The film's strain energy is that of its atoms as they stand, with the guest taken away, over the untouched film. Its lasting change compares the last site with the first, each emptied and relaxed. Two of the film's atoms count as bonded up to 0.33 Å over their covalent radii's sum, unless both are Si, Ge, B or P and they share two or more N, O or C neighbours. A bond is listed as broken or made only if their distance also changes by over 0.5 Å, and a metal's contacts with metals, Si or Ge aren't listed.", "this_charge's_mean_energy_over_the_stablest_at_mid-gap_eV": {"r²SCAN": 0.0, "HSE06": 0.0}, "mean_barrier_eV": {"r²SCAN": 2.58, "r²SCAN+rVV10": 2.57, "PBEsol": 2.5, "HSE06": 2.65, "DD-PBE0": 2.7}, "methods_spread_percent_of_r²SCAN's": 8, "methods_agree_on_the_cells'_order": false, "rates": {"about": "log₁₀ of the rate a second of such a move, from each method's mean barrier, with an assumed prefactor of 10¹³ a second, no field, and the film and the charge unchanged. An error of 0.2 eV is 1.5 powers of ten at 400 °C.", "100 °C": {"r²SCAN": -21.8, "r²SCAN+rVV10": -21.7, "PBEsol": -20.8, "HSE06": -22.8, "DD-PBE0": -23.5, "r²SCAN's_slowest_and_fastest_cells": [-32.0, -15.6]}, "400 °C": {"r²SCAN": -6.3, "r²SCAN+rVV10": -6.2, "PBEsol": -5.7, "HSE06": -6.8, "DD-PBE0": -7.2, "r²SCAN's_slowest_and_fastest_cells": [-12.0, -2.8]}}, "by_cell": {"cell 1": {"search": "5 paths that a learned potential proposed, 154 pulls (20 of them drawing together atoms of the film that had lost a bond) and 8 bands met 122 sites and 37 converged saddles, in 10,991 force calls, of which the last 4,293 gained little or nothing.", "barrier_eV": {"r²SCAN": 2.74, "r²SCAN+rVV10": 2.74, "PBEsol": 2.71, "HSE06": 2.82, "DD-PBE0": 2.85}, "r²SCAN": {"lowest_site": {"film's_bonds_changed": {"broken": {"Si–N": 1, "C–H": 1}, "made": {"Si–H": 1}}, "neighbours_Å": "H 2.31, C 2.45, N 2.45, H 2.47, N 2.53, N 2.53, N 2.64, Si 2.75, N 2.88", "guest's_Bader_charge_e": 1.52, "cell's_moment_μB": 0, "highest_filled_level": {"over_the_film's_valence_edge_eV": 0.22, "share_on_the_guest": 0.06}, "film's_strain_energy_eV": 5.4, "atoms_within_3.6_Å_of_the_guest_xyz": "H 1.10 0.75 -1.89; C 0.14 -1.69 -1.76; N -1.85 0.78 1.40; H -1.19 1.44 -1.61; N 0.61 -1.37 2.04; N 0.77 1.38 1.98; N -2.13 -1.54 -0.27; Si 1.71 -0.14 2.14; N 2.77 -0.14 0.77; Si -0.83 -2.70 -0.64; C -1.91 0.85 -2.21; H -2.35 1.62 1.12; Si -2.94 -0.48 0.86; Si -0.84 1.32 2.74; Si -1.10 -0.83 -2.87; C 1.85 0.97 -2.63; H -0.14 -3.36 0.48"}, "highest_top": {"distance_from_the_lowest_site_Å": 4.1, "film's_bonds_changed_since_then": {"broken": {"Si–H": 1}}, "neighbours_Å": "H 2.10, H 2.11, H 2.40, N 2.45, H 2.52, H 2.53, N 2.56", "guest's_Bader_charge_e": 1.51, "cell's_moment_μB": 0, "highest_filled_level": {"over_the_film's_valence_edge_eV": 0.5, "share_on_the_guest": 0.04}, "lowest_empty_level": {"over_the_film's_valence_edge_eV": 3.72, "share_on_the_guest": 0.26}, "film's_strain_energy_eV": 7.06, "atoms_within_3.6_Å_of_the_guest_xyz": "H -1.75 1.16 -0.05; H -1.48 -0.67 -1.35; H -1.82 -0.59 1.45; N 2.29 0.74 -0.45; H 1.54 -1.99 0.21; H 1.84 0.11 1.73; N -0.06 2.31 1.11; H 0.65 -2.33 -1.30; C 1.63 -2.06 -0.88; Si -0.30 1.33 2.46; C 1.18 0.09 2.59; C -1.79 0.16 2.26; Si -1.71 1.98 -1.24; H 2.84 0.45 0.35; Si 2.42 -0.55 -1.67; H 0.87 -0.95 2.76; H 0.47 -0.80 -3.09; C 1.34 -0.13 -3.14; H -2.72 0.73 2.17; C -0.76 2.31 -2.63"}, "hops": [{"top_eV": 2.0, "neighbours_at_the_top_Å": "H 2.08, N 2.15, N 2.28, C 2.64", "next_site_eV": 1.76, "neighbours_there_Å": "H 2.08, N 2.33, N 2.37, H 2.43, H 2.43, H 2.52, H 2.65", "guest_moves_Å": 3.9, "film's_largest_move_Å": 1.9}, {"top_eV": 2.74, "neighbours_at_the_top_Å": "H 2.10, H 2.11, H 2.40, N 2.45, H 2.52, H 2.53, N 2.56", "next_site_eV": 1.09, "neighbours_there_Å": "H 2.05, H 2.29, H 2.36, H 2.43, C 2.57, C 2.72", "guest_moves_Å": 3.2, "film's_largest_move_Å": 2.1, "lesser_sites_passed": 2}, {"top_eV": 2.42, "top_is": "the highest point of a pull or a band, as no saddle converged", "neighbours_at_the_top_Å": "H 1.97, H 2.20, H 2.48, H 2.59", "next_site_eV": 1.01, "neighbours_there_Å": "H 2.05, H 2.11, H 2.22, N 2.46, H 2.53, N 2.74, N 3.05", "guest_moves_Å": 6.0, "film's_largest_move_Å": 2.8, "lesser_sites_passed": 5}, {"top_eV": 1.87, "top_is": "a site with next to no barrier beside it", "neighbours_at_the_top_Å": "H 2.01, H 2.32, H 2.37, H 2.37, H 2.65", "next_site_eV": 0.96, "neighbours_there_Å": "H 2.05, H 2.30, N 2.39, H 2.44, H 2.46, N 2.54, N 2.70", "guest_moves_Å": 6.1, "film's_largest_move_Å": 5.0, "lesser_sites_passed": 1}], "film's_bonds_changed_at_the_end": {"broken": {"Si–H": 1}, "made": {"Si–N": 1}}, "lasting_change_in_the_film_eV": 3.72}}, "cell 2": {"search": "10 paths that a learned potential proposed, 406 pulls (80 of them drawing together atoms of the film that had lost a bond) and 12 bands met 210 sites and 62 converged saddles, in 24,103 force calls, of which the last 7,399 gained little or nothing.", "barrier_eV": {"r²SCAN": 3.34, "r²SCAN+rVV10": 3.29, "PBEsol": 3.19, "HSE06": 3.4, "DD-PBE0": 3.48}, "r²SCAN": {"lowest_site": {"film's_bonds_changed": {"broken": {"Si–N": 2, "Si–C": 1}, "made": {"Si–Si": 1, "Si–N": 1}}, "neighbours_Å": "N 2.20, H 2.33, N 2.44, C 2.54", "guest's_Bader_charge_e": 1.56, "cell's_moment_μB": 0, "film's_strain_energy_eV": 5.34, "atoms_within_3.6_Å_of_the_guest_xyz": "N 0.57 0.08 -2.13; H 0.22 -1.00 2.09; N -2.26 -0.93 0.04; C -1.35 1.99 0.82; H 1.24 2.45 1.04; C -0.67 -0.94 2.73; H 1.17 -2.69 -0.91; Si -2.31 -1.12 1.82; Si 0.17 1.54 -2.86; Si -0.07 2.81 1.71; N -0.98 -3.15 0.40; Si -2.11 2.53 -0.75; Si 1.89 -0.77 -2.74; N -1.43 2.07 -2.32; H 1.66 2.73 -1.32; Si -2.29 -2.56 -0.59; N 3.02 -1.09 -1.40"}, "highest_top": {"distance_from_the_lowest_site_Å": 4.0, "film's_bonds_changed_since_then": {"broken": {"Si–Si": 1}, "made": {"Si–N": 1}}, "neighbours_Å": "H 1.88, N 2.25, N 2.48, C 2.61, H 2.67, Si 2.75", "guest's_Bader_charge_e": 1.53, "cell's_moment_μB": 0, "highest_filled_level": {"over_the_film's_valence_edge_eV": 1.51, "share_on_the_guest": 0.02}, "film's_strain_energy_eV": 5.66, "atoms_within_3.6_Å_of_the_guest_xyz": "H -1.00 -0.66 1.45; N -0.54 0.13 -2.18; N 1.48 0.25 1.97; H -0.40 -0.88 -2.29; C 2.37 0.24 -1.06; H 0.34 2.60 0.49; H -1.64 -1.61 -1.37; Si 2.41 1.13 0.70; Si 1.15 0.71 -2.48; H 0.08 -2.53 -1.46; C 1.43 2.74 0.47; Si -1.19 -1.89 2.22; Si 1.85 -1.47 2.20; C 2.11 -2.41 0.63; H 1.22 -3.04 0.49; H -2.09 1.77 1.98; Si 2.64 -1.76 -1.17; C 1.04 -2.55 -1.99; N -1.35 1.71 2.67"}, "hops": [{"top_eV": 2.28, "neighbours_at_the_top_Å": "H 2.29, N 2.30, H 2.44, C 2.49, N 2.74", "next_site_eV": 1.31, "neighbours_there_Å": "H 2.22, H 2.31, C 2.46, N 2.51, H 2.54, N 2.75", "guest_moves_Å": 0.7, "film's_largest_move_Å": 1.8}, {"top_eV": 3.34, "neighbours_at_the_top_Å": "H 1.88, N 2.25, N 2.48, C 2.61, H 2.67, Si 2.75", "next_site_eV": 2.03, "neighbours_there_Å": "H 2.13, H 2.17, H 2.35, N 2.37, H 2.39, C 2.42, H 2.44, Si 2.81, C 2.82", "guest_moves_Å": 4.8, "film's_largest_move_Å": 1.3, "lesser_sites_passed": 3}, {"top_eV": 2.67, "neighbours_at_the_top_Å": "H 2.07, H 2.24, N 2.34, H 2.35, H 2.37, N 2.65", "next_site_eV": 2.11, "neighbours_there_Å": "H 2.17, H 2.17, H 2.29, H 2.34, N 2.36, N 2.47", "guest_moves_Å": 2.8, "film's_largest_move_Å": 1.5}, {"top_eV": 2.68, "neighbours_at_the_top_Å": "H 2.27, H 2.27, H 2.31, C 2.32, N 2.44, N 2.65", "next_site_eV": 1.84, "neighbours_there_Å": "H 2.34, C 2.37, N 2.38, H 2.46, Si 3.10", "guest_moves_Å": 2.5, "film's_largest_move_Å": 2.6, "lesser_sites_passed": 2}, {"top_eV": 2.45, "top_is": "the highest point of a pull or a band, as no saddle converged", "neighbours_at_the_top_Å": "H 2.26, H 2.37, C 2.41, H 2.64, H 2.67, N 2.83, Si 3.10", "next_site_eV": 2.05, "neighbours_there_Å": "H 2.20, C 2.43, H 2.47, N 2.53", "guest_moves_Å": 2.3, "film's_largest_move_Å": 1.9}, {"top_eV": 3.31, "top_is": "the highest point of a pull or a band, as no saddle converged", "neighbours_at_the_top_Å": "C 2.30, H 2.36, H 2.45, H 2.51", "next_site_eV": 2.87, "neighbours_there_Å": "C 2.32, H 2.37, H 2.38, H 2.54", "guest_moves_Å": 3.9, "film's_largest_move_Å": 4.7}], "film's_bonds_changed_at_the_end": {"broken": {"Si–Si": 1, "Si–C": 1}, "made": {"Si–N": 2}}, "lasting_change_in_the_film_eV": 2.22}}, "cell 3": {"search": "8 paths that a learned potential proposed, 271 pulls (56 of them drawing together atoms of the film that had lost a bond) and 5 bands met 144 sites and 44 converged saddles, in 14,478 force calls, of which the last 3,764 gained little or nothing.", "barrier_eV": {"r²SCAN": 2.14, "r²SCAN+rVV10": 2.15, "PBEsol": 2.05, "HSE06": 2.18, "DD-PBE0": 2.2}, "r²SCAN": {"lowest_site": {"film's_bonds_changed": {"broken": {"N–H": 1}}, "neighbours_Å": "H 2.05, N 2.29, N 2.53", "guest's_Bader_charge_e": 1.57, "cell's_moment_μB": 0, "highest_filled_level": {"over_the_film's_valence_edge_eV": 0.47, "share_on_the_guest": 0.08}, "film's_strain_energy_eV": 5.42, "atoms_within_3.6_Å_of_the_guest_xyz": "H -1.70 0.55 -1.01; N -0.49 -0.47 2.18; N 2.18 -0.90 -0.92; H -0.62 -2.50 0.73; H 2.01 1.63 1.12; H -0.48 2.41 -1.77; H 0.44 3.05 -0.39; Si -0.59 -2.15 2.20; H 2.49 -0.33 1.94; Si 2.26 0.04 -2.38; H -0.57 -2.18 -2.43; N 2.28 1.61 -1.80; H -3.20 -0.01 1.11; C -0.10 3.32 -1.29"}, "highest_top": {"distance_from_the_lowest_site_Å": 7.3, "film's_bonds_changed_since_then": {"broken": {"C–H": 1}, "made": {"C–H": 1}}, "neighbours_Å": "H 2.07, H 2.26, H 2.28, N 2.40, H 2.56, N 2.60", "guest's_Bader_charge_e": 1.49, "cell's_moment_μB": 0, "highest_filled_level": {"over_the_film's_valence_edge_eV": 1.03, "share_on_the_guest": 0.08}, "film's_strain_energy_eV": 6.11, "atoms_within_3.6_Å_of_the_guest_xyz": "H 0.76 0.51 1.85; H -0.12 2.18 0.58; H -0.08 -2.02 1.06; N 1.61 0.48 -1.72; H -2.27 1.06 0.52; N 0.60 -2.04 -1.50; C 0.77 2.57 0.09; H 1.83 -1.37 1.50; C -0.61 -1.78 1.99; Si 2.26 1.57 -0.63; H 0.03 -1.12 2.59; H -0.18 -1.88 -2.14; H -2.43 -1.63 -0.83; Si -2.35 -1.23 1.64; Si 2.01 -1.08 -2.12; C -2.78 0.60 1.39; H 0.46 3.18 -0.77; N 3.25 0.59 0.46; H -0.39 1.11 -3.22; C -2.72 -2.17 0.08; H -2.46 1.18 2.25; H 1.16 3.25 0.84"}, "hops": [{"top_eV": 1.35, "neighbours_at_the_top_Å": "H 2.18, N 2.24, H 2.35, N 2.69", "next_site_eV": 0.79, "neighbours_there_Å": "N 2.22, C 2.46, H 2.53, H 2.66", "guest_moves_Å": 1.5, "film's_largest_move_Å": 3.7, "lesser_sites_passed": 2}, {"top_eV": 1.42, "top_is": "the highest point of a pull or a band, as no saddle converged", "neighbours_at_the_top_Å": "H 2.09, N 2.23, H 2.30", "next_site_eV": 0.79, "neighbours_there_Å": "N 2.22, C 2.46, H 2.53", "guest_moves_Å": 0.0, "film's_largest_move_Å": 0.8}, {"top_eV": 1.35, "neighbours_at_the_top_Å": "H 2.18, N 2.24, H 2.36, N 2.70", "next_site_eV": 0.0, "neighbours_there_Å": "H 2.02, N 2.30, N 2.51", "guest_moves_Å": 1.6, "film's_largest_move_Å": 3.6}, {"top_eV": 2.1, "neighbours_at_the_top_Å": "H 1.96, H 2.38, H 2.58, N 2.67", "next_site_eV": 1.92, "neighbours_there_Å": "H 2.00, H 2.33, H 2.36, H 2.43, H 2.52, H 2.65, N 2.70, N 2.86", "guest_moves_Å": 4.9, "film's_largest_move_Å": 3.3}, {"top_eV": 2.14, "neighbours_at_the_top_Å": "H 2.07, H 2.26, H 2.28, N 2.40, H 2.56, N 2.60", "next_site_eV": 0.4, "neighbours_there_Å": "N 2.25, H 2.27, N 2.38, H 2.41, H 2.65", "guest_moves_Å": 3.8, "film's_largest_move_Å": 5.7, "lesser_sites_passed": 1}, {"top_eV": 1.84, "neighbours_at_the_top_Å": "N 2.24, H 2.24, N 2.52, H 2.52, H 2.63, H 2.67", "next_site_eV": 1.4, "neighbours_there_Å": "N 2.38, N 2.54, N 2.56, N 2.60, H 2.64", "guest_moves_Å": 3.0, "film's_largest_move_Å": 0.6}], "film's_bonds_changed_at_the_end": {"broken": {"C–H": 1}, "made": {"Si–H": 1, "C–H": 1}}, "lasting_change_in_the_film_eV": 1.26}}, "cell 4": {"search": "171 pulls and 8 bands met 88 sites and 20 converged saddles, in 8,555 force calls, of which the last 3,891 gained little or nothing.", "barrier_eV": {"r²SCAN": 2.12, "r²SCAN+rVV10": 2.09, "PBEsol": 2.04, "HSE06": 2.21, "DD-PBE0": 2.26}, "r²SCAN": {"lowest_site": {"film's_bonds_changed": {"broken": {"Si–C": 1}}, "neighbours_Å": "H 2.45, C 2.48, H 2.49, Si 2.74", "guest's_Bader_charge_e": 1.47, "cell's_moment_μB": 0, "highest_filled_level": {"over_the_film's_valence_edge_eV": 1.06, "share_on_the_guest": 0.13}, "film's_strain_energy_eV": 2.03, "atoms_within_3.6_Å_of_the_guest_xyz": "H 1.38 -0.77 1.87; C 1.83 1.22 -1.15; H -1.88 1.30 -0.97; Si -0.63 2.43 1.09; C -2.21 1.65 0.03; H 1.19 -2.46 -0.62; C 2.40 -0.37 1.74; H 0.39 -2.08 -2.18; Si 3.03 0.38 -0.04; C 1.27 -2.54 -1.72; H -0.41 0.86 -3.28; H -2.80 -1.50 -1.42"}, "highest_top": {"distance_from_the_lowest_site_Å": 5.6, "film's_bonds_changed_since_then": "none", "neighbours_Å": "H 2.02, H 2.46, N 2.48, H 2.51", "guest's_Bader_charge_e": 1.58, "cell's_moment_μB": 0, "lowest_empty_level": {"over_the_film's_valence_edge_eV": 2.7, "share_on_the_guest": 0.45}, "film's_strain_energy_eV": 3.34, "atoms_within_3.6_Å_of_the_guest_xyz": "H -1.13 -0.44 -1.61; H 0.57 1.26 2.03; N -0.73 -1.72 1.63; H 1.70 1.72 0.66; C -1.33 0.26 -2.41; N -1.71 -2.04 -0.78; H -1.10 1.30 -2.20; H -2.31 1.07 1.23; C 1.15 2.07 1.56; H 1.51 -2.43 -0.43; H -0.10 -1.96 2.40; Si -0.83 -2.98 0.37; H 0.49 2.89 1.29; C -2.34 0.69 2.26; C 0.93 -3.32 -0.14; H -1.57 1.19 2.86; Si -2.31 -1.17 2.37"}, "hops": [{"top_eV": 2.12, "neighbours_at_the_top_Å": "H 2.02, H 2.46, N 2.48, H 2.51", "next_site_eV": 1.48, "neighbours_there_Å": "H 2.18, H 2.43, N 2.51, N 2.54, N 2.56", "guest_moves_Å": 6.7, "film's_largest_move_Å": 1.8, "lesser_sites_passed": 4}, {"top_eV": 1.7, "neighbours_at_the_top_Å": "H 2.34, N 2.37, H 2.43, H 2.54", "next_site_eV": 0.81, "neighbours_there_Å": "N 2.45, N 2.45, N 2.50, H 2.57, H 2.59", "guest_moves_Å": 2.8, "film's_largest_move_Å": 1.6}, {"top_eV": 1.75, "neighbours_at_the_top_Å": "H 2.13, N 2.20, H 2.35, N 2.59, N 2.73, Si 2.84, N 2.86", "next_site_eV": 0.76, "neighbours_there_Å": "H 2.27, N 2.29, H 2.42, N 2.45, H 2.47", "guest_moves_Å": 4.0, "film's_largest_move_Å": 1.2}], "film's_bonds_changed_at_the_end": "none", "lasting_change_in_the_film_eV": -0.07}}}, "doubts": ["Some of these results are doubtful; see the notes after them."], "notes_on_the_results": {"doubts": ["In cell 1 the guest leaves the film damaged, so a lower way probably exists, which may be a collective one.", "In cell 2 the guest leaves the film damaged, so a lower way probably exists, which may be a collective one.", "In cell 3 the guest leaves the film damaged, so a lower way probably exists, which may be a collective one."]}, "run_times": ["further relaxations at one charge, in r²SCAN at the searches' cutoff, in our DFT code, 4 runs (141 atoms): 1,168 to 1,599 s each on 8 vCPUs (AMD EPYC, Intel Xeon).", "a stretch of the search for hops, in r²SCAN at the searches' cutoff, in our DFT code, 14 runs (141 atoms): 4 to 7,552 s each on 8 vCPUs (AMD EPYC, Intel Xeon).", "searches for saddles and their ends with a learned potential, and not DFT, 6 runs (141 atoms): 374 to 821 s each on one shared H100.", "saddles from proposed paths, in r²SCAN at the searches' cutoff, in our DFT code, 3 runs (141 atoms): 3,648 to 4,747 s each on 8 vCPUs (AMD EPYC).", "bands that could complete a lower chain, in r²SCAN at the searches' cutoff, in our DFT code, 3 runs (141 atoms): 30 to 60 s each on one H100.", "single points in r²SCAN, with the search for lower states, in our DFT code, 15 runs (140 to 141 atoms): 50 to 1,388 s each on 8 vCPUs (AMD EPYC, Intel Xeon).", "single points in r²SCAN, then r²SCAN+rVV10, then PBEsol, with the search for lower states, in our DFT code, 10 runs (141 atoms): 54 to 298 s each on 8 vCPUs (AMD EPYC, Intel Xeon).", "single points in HSE06, then DD-PBE0, with the search for lower states, in our DFT code, 4 runs (141 atoms): 13 to 27 s each on one H200.", "relaxations of the film with the guest taken out, in r²SCAN at the searches' cutoff, in our DFT code, 4 runs (140 atoms): 497 to 1,111 s each on 4 vCPUs (AMD EPYC, Intel Xeon).", "a stretch of the search for hops, in r²SCAN at the searches' cutoff, in our DFT code, 3 runs (141 atoms): 1,924 to 7,565 s each on 16 vCPUs (Intel Xeon, Intel Xeon 6975P-C).", "single points in HSE06, then DD-PBE0, with the search for lower states, in our DFT code, 4 runs (141 atoms): 150 to 531 s each on 16 vCPUs (Intel Xeon).", "single points in HSE06, then DD-PBE0, with the search for lower states, in our DFT code, 2 runs (141 atoms): 15 to 16 s each on one H100."]}